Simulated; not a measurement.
{"property": "segregation of a dopant, solute or vacancy to a planar fault", "host": "Au", "host_structure": "fcc", "fault": "intrinsic stacking fault on (1 1 1)", "guest": "Sn on a site of Au", "series": ["Guests on sites of Au at the intrinsic stacking fault on (1 1 1) in fcc Au"], "definition": "A segregation energy is that of the cell with the guest at a site, less that with it at the reference, 13.1 Å from the fault's middle. A negative one means that the fault binds the guest.", "method": "r²SCAN in VASP 6.6.1, with plane waves and PAW, in a fixed periodic cell of 132 sites, in which the faults lie 26 Å apart and the guest 10.1 Å from its images. The learned potential PET-MAD, which knows no charge, relaxed 15 starts, with the guest or its neighbours pushed off each site. r²SCAN relaxed every atom, from each ideal site, with no shake to break a start's symmetry. It took the PAW files Au and Sn_d, and our own optimiser moved the atoms. Any Bader charges are critic2's, on VASP's grid, and any moments are within the PAW spheres. The plane waves had a cutoff of 350 eV, with Gaussian smearing of 0.2 eV, and energies are taken to zero width. It was relaxed on 4×4×1 k-points, and its energy is on 6×6×2. Each final structure was run with and without spin, on the coarser mesh, and the lower state kept. PBEsol and RPBE repeated the main sites as single points on r²SCAN's structures, at 350 and 350 eV. The structures were scaled by 0.989 for PBEsol and 1.017 for RPBE, which brings the pure host to that functional's own volume. There is no spin–orbit coupling, and no vibration or temperature. Neighbours are listed out to 3.56 Å, or to 1.22 times the nearest one's distance if that is more. The clean fault's and the perfect crystal's values are from smaller cells, with their own meshes and cutoffs.", "known_errors": "No segregation energy has been checked directly. The changes that they imply in an intrinsic fault's energy missed their check against four measured alloys of Cu and Ag, with 5 to 10% of solute: all fell, as measured, but the median error was 75% (8 mJ/m²), and the three of Cu fell too far. Wider or longer cells, or denser k-meshes, moved the energies of ten substitutional solutes in nonmagnetic elemental metals by 0.005 eV (5%) on average, and at most by 0.02. Larger cells weren't tried in compounds. A search with three times the starts and no symmetry changed one of 13 cases drawn at random, none of them an interstitial, by over 0.01 eV. That was Ni in TiN, by 0.06, which can leave its site in several directions. A metal's expansion is an estimate, corrected by the finer mesh's stress and a guessed stiffness, and can differ by 0.05 Å from its relaxed structure's. Any checks and tests that are quoted were made in another program, our DFT code, on like cells. On six nonmagnetic solutes in metals, the two programs' segregation energies differed on average by 0.005 eV (6%) in r²SCAN, and 0.006 (9%) in PBEsol and RPBE.", "segregation_energy_on_the_site_nearest_the_fault's_middle_eV": {"r2SCAN": -0.085, "PBEsol": -0.121, "RPBE": -0.074}, "agreement": "The methods agree on the sign. They span 0.047, or 50% of their mean size.", "sites": [{"height_ang": -1.2, "segregation_energy_eV": {"r2SCAN": -0.085, "PBEsol": -0.121, "RPBE": -0.074}, "r2SCAN": {"without_the_guest": {"stacking": "hexagonal", "neighbours_ang": "6 Au at 2.918, 3 Au at 2.926, 3 Au at 2.936"}, "neighbours_ang": "6 Au at 2.942, 3 Au at 2.953, 3 Au at 2.968", "move_off_the_site_ang": 0.02, "bader_charge_e": 0.9, "segregation_on_the_coarser_mesh_eV": -0.129}}, {"height_ang": -3.59, "segregation_energy_eV": {"r2SCAN": -0.038, "PBEsol": -0.06, "RPBE": -0.031}, "r2SCAN": {"without_the_guest": {"stacking": "cubic", "neighbours_ang": "9 Au at 2.918, 3 Au at 2.926"}, "neighbours_ang": "6 Au at 2.937, 3 Au at 2.949, 3 Au at 2.956", "move_off_the_site_ang": 0.01, "bader_charge_e": 0.9, "segregation_on_the_coarser_mesh_eV": -0.055}}, {"height_ang": -5.98, "segregation_energy_eV": {"r2SCAN": -0.007}, "r2SCAN": {"without_the_guest": {"stacking": "cubic", "neighbours_ang": "12 Au at 2.918"}, "neighbours_ang": "6 Au at 2.937, 6 Au at 2.948", "move_off_the_site_ang": 0.0, "bader_charge_e": 0.9, "segregation_on_the_coarser_mesh_eV": -0.016}}, {"height_ang": -10.74, "segregation_energy_eV": {"r2SCAN": 0.0}, "r2SCAN": {"without_the_guest": {"stacking": "cubic", "neighbours_ang": "12 Au at 2.918"}, "neighbours_ang": "6 Au at 2.936, 6 Au at 2.949", "move_off_the_site_ang": 0.0, "bader_charge_e": 0.9, "segregation_on_the_coarser_mesh_eV": -0.001}}, {"height_ang": -13.13, "role": "the reference", "stands_at_eV": 0.0, "r2SCAN": {"without_the_guest": {"stacking": "cubic", "neighbours_ang": "12 Au at 2.918"}, "neighbours_ang": "6 Au at 2.937, 6 Au at 2.949", "move_off_the_site_ang": 0.0, "bader_charge_e": 0.9}}], "change_in_the_fault's_energy_for_each_percent_of_those_sites_mJ_per_m2": {"about": "It's an estimate for dilute guests spread at random, with no segregation. One part sums the energies on the 6 atomic planes of Au nearest the fault, and is uncertain by about 0.7, from the reference alone. The other is from the fault's own stress, as each per cent changes the lattice by +0.098%, taken as alike along all axes.", "r2SCAN": -4.1, "its_parts": {"from_the_sites": -5.7, "from_the_lattice": 1.6}}, "relaxation_volume_at_the_reference_from_the_cell's_pressure_r2SCAN_ang3": 5.2, "clean_fault_r2SCAN": {"energy_mJ_per_m2": 30.9, "expansion_along_the_normal_ang": 0.04, "volume_for_each_site_ang3": 17.6}, "perfect_crystal_r2SCAN": {"space_group": "Fm-3m (225)", "unstrained_cell_to_which_the_indices_refer": {"a_ang": 4.127, "b_ang": 4.127, "c_ang": 4.127, "alpha": 90.0, "beta": 90.0, "gamma": 90.0}, "bulk_modulus_at_fixed_shape_and_sites_GPa": 155}, "structures_r2SCAN": {"about": "The atoms are those nearest the guest, in Å from it, with z along the fault's normal.", "cell_ang": [[8.754, -5.054, 0.0], [0.0, 10.108, 0.0], [0.0, 0.0, 26.255]], "at_a_height_of_-1.2_ang": ["Sn 0.000 0.000 0.000", "Au 1.477 2.545 -0.022", "Au 2.942 0.007 -0.022", "Au -1.465 -2.552 -0.022", "Au 1.465 -2.552 -0.022", "Au -2.942 0.007 -0.022", "Au -1.477 2.545 -0.022", "Au 1.476 0.852 2.412", "Au 0.000 -1.704 2.412", "Au -1.476 0.852 2.412", "Au 1.468 0.848 -2.437", "Au 0.000 -1.695 -2.437", "Au -1.468 0.848 -2.437", "Au -2.912 -1.682 2.394", "Au 2.912 -1.682 2.394", "Au 0.000 3.363 2.394", "Au -2.914 -1.683 -2.424", "Au 2.914 -1.683 -2.424", "Au 0.000 3.365 -2.424", "Au 0.000 0.000 4.790", "Au -4.369 -2.523 -0.024", "Au 0.000 5.045 -0.024", "Au 4.369 -2.523 -0.024", "Au 1.458 -4.224 2.394", "Au -2.930 3.375 2.394", "Au 1.457 -4.221 -2.431", "Au -2.926 3.372 -2.431", "Au -1.458 -0.842 -4.815", "Au 0.000 1.684 -4.815", "Au 1.458 -0.842 -4.815"], "at_the_reference": ["Sn 0.000 0.000 0.000", "Au 1.468 2.543 0.000", "Au 2.937 0.000 0.000", "Au -1.468 -2.543 0.000", "Au 1.468 -2.543 0.000", "Au -2.937 0.000 0.000", "Au -1.468 2.543 0.000", "Au 1.469 0.848 -2.412", "Au -1.469 -0.848 2.412", "Au 1.469 -0.848 2.412", "Au 0.000 -1.697 -2.412", "Au 0.000 1.697 2.412", "Au -1.469 0.848 -2.412", "Au 2.923 1.688 2.399", "Au -2.923 -1.688 -2.399", "Au 0.000 -3.375 2.399", "Au 2.923 -1.688 -2.399", "Au -2.923 1.688 2.399", "Au 0.000 3.375 -2.399", "Au -4.377 -2.527 0.000", "Au 0.000 5.054 0.000", "Au -4.377 2.527 0.000", "Au 2.921 -3.372 2.396", "Au 1.460 -4.216 -2.396", "Au -1.460 4.216 2.396", "Au -2.921 3.372 -2.396", "Au 1.460 0.843 4.785", "Au -1.460 -0.843 -4.785", "Au 0.000 -1.686 4.785", "Au 1.460 -0.843 -4.785"]}, "run_times": ["r²SCAN relaxation of the perfect crystal, in VASP (1 atoms): 424 s on 16 vCPUs (AMD EPYC).", "r²SCAN relaxation of a fault, with single points of it and of the perfect crystal, in VASP (11 atoms): 1,993 s on 32 vCPUs (AMD EPYC).", "a search of a guest's sites and forms on the learned potential PET-MAD (132 atoms): 59 s on 16 vCPUs (AMD EPYC).", "r²SCAN runs of the wide cell without a guest, in VASP, 2 runs (132 atoms): 4,394 to 7,513 s each on 32 vCPUs (AMD EPYC).", "r²SCAN relaxation and single point of a guest at one site, in VASP, 5 runs (132 atoms): 5,117 to 7,493 s each on 32 vCPUs (AMD EPYC, Intel Xeon).", "PBEsol search for the perfect crystal's volume, in VASP (1 atoms): 59 s on 16 vCPUs (Intel Xeon).", "PBEsol single points on r²SCAN's structures, in VASP, 3 runs (132 atoms): 2,864 to 2,932 s each on 32 vCPUs (AMD EPYC, Intel Xeon).", "RPBE search for the perfect crystal's volume, in VASP (1 atoms): 77 s on 16 vCPUs (Intel Xeon).", "RPBE single points on r²SCAN's structures, in VASP, 3 runs (132 atoms): 3,337 to 3,693 s each on 32 vCPUs (AMD EPYC, Intel Xeon)."]}